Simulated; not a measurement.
{"formula": "MgNb2Ir3", "space_group": "P4/mmm", "property": "optical response and colour of a metal", "method": {"name": "r²SCAN", "program": "dft", "known_error": "In our tests on 21 metals, its reflectance near 633 nm missed the measured one by 4 percentage points in the median, but by 19 to 28 in copper, TiN and AuAl₂, and in an earlier test by 38 in VN."}, "notes": ["The spectrum is that of independent particles, without local fields or spin–orbit coupling. The free electrons' damping isn't calculated, but taken as 0.1 eV. The transitions between bands are smeared by 0.1 eV, and their lifetimes, which would smooth peaks and dips, are left out.", "A reflectance is a flat surface's at normal incidence, and the colour is that of its mirror reflection in daylight. They and ε are means over polarisations. The film is free-standing and has that mean ε, and the sunlight is AM1.5G. The sphere is far smaller than the wavelength, and a value for a range is a mean over photon energy.", "The lowest plasmon is taken as the first energy at which ε₁ rises through zero with an ε₂ under 2, or under 5 if that zero is sharp. The strongest peak of energy loss can lie far higher. Over 8 eV ε₁ often grazes zero, so the plasmon can be many eV wide, and another zero could have counted. Its energy hasn't been tested against measurement."], "values": {"unscreened_plasma_energy_of_free_electrons_eV": 6.17, "least_unscreened_plasma_energy_over_polarisations_eV": 5.32, "polarisation_of_plasmon_and_onset": "across c", "lowest_plasmon_eV": 23.43, "interband_onset_eV": null, "reflectance_percent": {"450 nm": 58, "550 nm": 58, "633 nm": 55, "650 nm": 55}, "permittivity_at_633_nm": {"ε1": 7.1, "ε2": 26}, "interband_ε2": {"0.5 eV": 65, "0.75 eV": 45, "1 eV": 21, "1.25 eV": 14, "1.5 eV": 18, "2 eV": 26, "3 eV": 21, "5 eV": 13}, "colour_CIELAB": {"L*": 80, "a*": -2, "b*": -1, "C*": 3}, "sunlight_absorbed_by_an_opaque_piece_percent": 38, "daylight_through_a_10_nm_film_percent": 15, "width_of_hyperbolic_range_eV": 0.0, "absorption_of_a_small_sphere_in_water_um2_per_um3": {"400 to 700 nm": 10, "700 to 1350 nm": 5.8}, "mean_interband_ε2_from_800_to_2500_nm": 30}, "structure": {"cell": {"a": 2.948, "c": 10.786}, "sites": [["Mg", "1a", 0, 0, 0], ["Nb", "2g", 0, 0, 0.324], ["Ir", "1d", 0.5, 0.5, 0.5], ["Ir", "2h", 0.5, 0.5, 0.1642]], "relaxed_in": "r²SCAN", "starting_structure": "a calculated one from the Alexandria database"}, "ground_state": {"method": "r²SCAN", "program": "dft", "energy_above_hull_meV_per_atom": 36, "magnetic_order": "none"}, "notes_on_the_results": {"notes": ["The free electrons' plasma energy is 6.17 eV (6.5 across c and 5.3 along c). The plasmon is given for light polarised across c, where the crystal conducts best. That polarisation's ε₁ first rises through zero at 1.33 eV, but with an ε₂ of 14 that is too damped to count as a plasmon. The lowest zero that is sharp, or has little loss, is the plasmon at 23.43 eV.", "Up to 8 eV, the mean ε₂ of the transitions between bands has a local peak of 28 at 2.2 eV. For light polarised across c, the ε₂ of the transitions between bands is already over 1 at 0.3 eV, the lowest energy that is looked at, so no onset is given. A clear window, in which it stays under 1 just above the plasmon, is looked for only where the plasmon lies under 5 eV.", "At 633 nm, depending on the polarisation, it reflects 53% across c and 58% along c, a contrast of 5 points.", "Between 0.5 and 5 eV, a small sphere of it in water absorbs with its most prominent peak at 1.31 eV, where its cross-section for each volume is 8.5 μm² per μm³ and ε is −1.2 + 14i for the polarisation that absorbs most. By 5 eV that cross-section has risen further, to 43. The sphere's plasmon needs ε₁ near −3.5 and a small ε₂.", "From 3.27 eV to 4.91 eV, ε₁ is negative for one polarisation and positive for another, and that is the widest of several such stretches. But to count as hyperbolic it has to be larger in size than ε₂ in both, and no such range is 0.05 eV wide. Within that stretch it comes nearest at 4.16 eV, where ε is −4.8 + 17i across c and 3.4 + 15i along c."]}, "run_times": {"this_property": ["r²SCAN single point with independent-particle optics (6 atoms, 676 k-points, 338-point k-mesh for the optics, 100 bands, k·p interpolation between the k-points): 85 s on 4 vCPUs (AMD EPYC)."]}}